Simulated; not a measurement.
{"formula": "CoAsS", "space_group": "P2_13", "property": "band gap under pressure", "method": {"name": "r²SCAN, from cells of slightly less and more volume with the shape and atoms relaxed, at 0 K", "program": "dft", "known_error": "In our tests of r²SCAN on nine mostly stiff crystals without moments, the gap's dE/d ln V was on average 1.0 eV from the measured one and its dE/dP 7 meV per GPa, though a soft crystal's error per GPa can be many times that."}, "notes": ["The remaining notes are on the crystal's structure and ground state.", "A real form can lie above another if it is made at high pressure or temperature. DFT can also misrank two forms, as r²SCAN puts rutile above anatase, and hcp Co above bcc.", "The gap in r²SCAN is typically 20 to 30% too narrow, by our tests."], "caution": "Some of these results are doubtful; see the notes after them.", "structure": {"cell": {"a": 5.561}, "sites": [["Co", "4a", 0.0065, 0.0065, 0.0065], ["As", "4a", 0.3798, 0.3798, 0.3798], ["S", "4a", 0.6176, 0.6176, 0.6176]], "relaxed_in": "r²SCAN", "starting_structure": "a calculated one from the Materials Project"}, "values": {"gap_slope_with_pressure_meV_per_GPa": 6.5, "gap_slope_with_log_volume_eV": -0.92, "least_direct_gap_slope_with_log_volume_eV": -0.83, "hydrostatic_bulk_modulus_GPa": 142}, "ground_state": {"method": "r²SCAN", "program": "dft", "energy_above_hull_meV_per_atom": 12, "band_gap_eV": 1.13, "magnetic_order": "none"}, "notes_on_the_results": {"notes": ["With 2% less and more volume (steps of 0.02 in ln V), and the shape and atoms relaxed, the pressure changes by +2.98 and −2.71 GPa, which is a bulk modulus of 142 GPa.", "The r²SCAN gap changes by +18 meV when squeezed and by −18 meV when stretched, so dE/d ln V is −0.92 eV and dE/dP is 6.5 meV per GPa.", "The least direct gap changes by +16 meV when squeezed and by −17 meV when stretched, so its dE/d ln V is −0.83 eV and its dE/dP is 5.8 meV per GPa.", "A slope of under 1 eV in the volume is within the method's error, so even its sign is unsure.", "The remaining notes are on the crystal's structure and ground state.", "The crystal lies 12 meV per atom above another structure of this formula, one from the Materials Project in space group Pmn2_1."]}, "run_times": {"this_property": ["r²SCAN relaxation in a fixed cell, 3 runs (12 atoms, 250 k-points): from 9 s (2 steps) to 13 s (3 steps) on 16 vCPUs (AMD EPYC), summing to 35 s.", "r²SCAN single point with band energies, 3 runs (12 atoms, 54 k-points, bands at 27 k-points): 13 to 14 s each on 4 vCPUs (AMD EPYC), summing to 41 s.", "Together these used 12 vCPU-minutes."]}}